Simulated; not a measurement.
{"formula": "Ti3VS6", "space_group": "P-31c", "property": "relaxed structure and formation energy", "method": {"name": "r²SCAN", "program": "dft", "known_error": "On magnetic metals in our tests, it missed measured formation enthalpies by 0.08 eV per atom and volumes by 2% on average. Its competing phases and elements may have used any of our builds. Put on one zero, their energies agreed within 0.13 meV per atom in nine of ten, but about one magnetic run in fifty ended in another state."}, "notes": ["A learned potential took the relaxation's first steps, and DFT finished it. No distortion of lower symmetry was looked for, except any that an order of spins or orbitals brings, so the crystal may be unstable against one.", "The hull is built from a list of measured and predicted phases of these elements, in the same method. Most of those were relaxed by a learned potential and then loosely by DFT, which in a few left the potential's cell as it was.", "In our tests the cohesive energies of 22 transition metals missed by 0.4 eV per atom on average, and a compound carries its elements' errors in proportion.", "The states at the Fermi level are averaged over about 0.1 eV.", "A label such as Ti1 counts that element's sites, in the structure's order.", "The formation energy is relative to ω-Ti (lower in r²SCAN than its usual form), bcc V and orthorhombic S₈.", "Without a U, r²SCAN can turn an insulating sulfide or selenide with moments into a metal, as r²SCAN did GaV₄S₈ in our tests, though most such metals had no gap in HSE06 either.", "r²SCAN can give a metal moments that are too large, or that the real one lacks, and can choose the wrong order."], "values": {"formation_energy_eV_per_atom": -1.562, "energy_above_hull_meV_per_atom": 0, "cohesive_energy_eV_per_atom": 5.21, "band_gap_eV": 0.0, "states_at_fermi_level_per_eV_per_atom": 0.48, "unenhanced_sommerfeld_coefficient_mJ_per_K2_per_mol_of_atoms": 1.13, "density_g_per_cm3": 3.62, "volume_Å3_per_atom": 17.73, "magnetic_order": "antiferromagnetic", "kind_of_order_is_decided_in_this_method": true, "net_moment_μB_per_formula_unit": 0.0, "dimensions_of_bonding": 3, "is_polar": false, "nearest_neighbours_Å": {"Ti–S": 2.43, "V–S": 2.45}, "neighbours": {"Ti1": "6 S at 2.45 Å [TiS₆ octahedron]", "Ti2": "6 S (3 at 2.43 and 3 at 2.47 Å) and 1 V at 2.99 Å [TiS₆ octahedron]", "V": "6 S at 2.45 Å and 2 Ti at 2.99 Å [VS₆ octahedron, angles 87 to 93°]", "S": "3 Ti (1 at 2.43, 1 at 2.45 and 1 at 2.47 Å) and 1 V at 2.45 Å"}, "shortest_distances_of_other_pairs_Å": {"Ti–Ti": 3.41}, "lowest_mixture_of_other_formulas": [{"formula": "Ti4VS8", "space_group": "C2/m", "share_of_atoms": 0.65, "formation_energy_eV_per_atom": -1.557, "structure_is_by_analogy": true}, {"formula": "Ti2VS4", "space_group": "C2/m", "share_of_atoms": 0.35, "formation_energy_eV_per_atom": -1.56, "structure_is_from": "the Materials Project"}], "energy_above_that_mixture_meV_per_atom": -5}, "measured": ["Measured on V0.3333TiS2 (alloy): Sommerfeld coefficient 15 mJ/(K²·mol of atoms).", "Measured on V0.3333TiS2 (alloy): band gap 0 eV (a metal, no gap)."], "structure": {"cell": {"a": 5.908, "c": 11.735}, "sites": [["Ti", "2b", 0, 0, 0], ["Ti", "4f", "1/3", "2/3", 0.5051], ["V", "2c", "1/3", "2/3", 0.25], ["S", "12i", 0.0045, 0.3355, 0.1236]], "relaxed_in": "r²SCAN", "before_relaxation": {"source": "a calculated one from the Open Quantum Materials Database", "space_group": "P-31c", "cell": {"a": 5.872, "c": 11.551}, "sites": [["Ti", "2b", 0, 0, 0], ["Ti", "4f", "1/3", "2/3", 0.5024], ["V", "2c", "1/3", "2/3", 0.25], ["S", "12i", 0.0017, 0.3338, 0.1273]]}}, "notes_on_the_results": {"notes": ["Through its 6 S, Ti1 shares edges with 6 Ti, and corners with 6 V. Through its 6 S, Ti2 shares a face with 1 V, edges with 6 Ti, and corners with 3 V. Through its 6 S, V shares faces with 2 Ti, and corners with 12 Ti.", "Another structure of this formula, one from the Materials Project in space group R-3, is level with the crystal, and has nearly the same volume."]}, "run_times": {"relaxation_and_ground_state": ["The learned potential PET-OMat, first guess at the structure, which DFT may not use (20 atoms): 19 s on 4 vCPUs (AMD EPYC).", "r²SCAN single point, 3 runs (20 atoms, spin-polarised): from 16 s (32 k-points) to 36 s (75 k-points, light settings) on 4 vCPUs (Intel Xeon), summing to 78 s.", "r²SCAN single point, 14 runs: from 5 s (20 atoms, 196 k-points, spin-polarised, light settings) to 76 s (40 atoms, 96 k-points, spin-polarised, light settings) on 16 vCPUs, summing to 5.3 min.", "r²SCAN relaxation, 3 runs (20 atoms, spin-polarised): from 17 s to 61 s (both of those: 324 k-points, 5 steps) on 16 vCPUs, summing to 96 s.", "r²SCAN single point with band energies (20 atoms, 324 k-points, bands at 98 k-points, spin-polarised): 34 s on 16 vCPUs (AMD EPYC).", "Together these used 2.1 vCPU-hours."]}}